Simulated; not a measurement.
{"formula": "MgHf3Co8", "space_group": "P3m1", "property": "Bader charges", "method": {"name": "r²SCAN, with Bader's analysis of the density", "program": "our DFT code", "known_error": "In our tests on over 100 crystals, our DFT code's and VASP's mean charges of an element differed by 0.01 e in the median, and by about 0.3 e at most, in perchlorates, where our DFT code's match a calculation with all the electrons."}, "notes": ["Sites are numbered by element in the order of the structure's list, and are given only where an element's atoms differ by 0.05 e or more.", "A Bader charge is not an oxidation state: in a salt it's usually smaller, and in an alloy it also counts how the atoms share the space.", "Our own script averages the atoms' charges, and gives any maximum of the density on a bond between two like atoms of a non-metal or metalloid to those atoms.", "Electrons between the atoms, as in an electride, count as an atom's unless the density has a maximum there.", "The values leave out spin–orbit coupling.", "The remaining notes are on the crystal's structure and ground state.", "r²SCAN puts the magnetic metals Cr, Fe and Co too low in energy beside many of their compounds, so one that has been made can seem unstable, most of all where that element is among its competing phases.", "r²SCAN can give a metal moments that are too large, or that the real one lacks, and can choose the wrong order."], "values": {"mean_charges_e": {"Mg": 1.57, "Hf": 1.41, "Co": -0.73}, "charges_of_unlike_sites_e": {"Co1": -0.67, "Co2": -0.79, "Co3": -0.74, "Co4": -0.71}, "mean_basin_volumes_Å3": {"Mg": 5.3, "Hf": 13.9, "Co": 14.4}}, "structure": {"cell": {"a": 4.831, "c": 8.012}, "sites": [["Mg", "1a", 0, 0, 0], ["Hf", "1a", 0, 0, 0.3673], ["Hf", "1b", "1/3", "2/3", 0.508], ["Hf", "1b", "1/3", "2/3", 0.8858], ["Co", "1c", "2/3", "1/3", 0.4458], ["Co", "1c", "2/3", "1/3", 0.941], ["Co", "3d", 0.4987, 0.5013, 0.1928], ["Co", "3d", 0.8355, 0.1645, 0.6911]], "relaxed_in": "r²SCAN", "starting_structure": "a calculated one from the Alexandria database"}, "ground_state": {"method": "r²SCAN", "program": "our DFT code", "energy_above_hull_meV_per_atom": 26, "magnetic_order": "ferromagnetic"}, "run_times": {"this_property": ["Our DFT code, r²SCAN single point with Bader charges (12 atoms, 600 k-points, spin-polarised): 1.7 min on 16 vCPUs (AMD EPYC)."]}}